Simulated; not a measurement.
{"formula": "LaIrSi", "space_group": "P6_3/mmc", "property": "relaxed structure and formation energy", "method": {"name": "r²SCAN", "program": "dft", "known_error": "On alloys and other crystals with few anions or none in our tests, it missed measured formation enthalpies by 0.05 eV per atom and volumes by 1.5% on average. Its competing phases and elements may have used any of our builds. Put on one zero, their energies agreed within 0.13 meV per atom in nine of ten, but about one magnetic run in fifty ended in another state."}, "notes": ["A learned potential took the relaxation's first steps, and DFT finished it. No distortion of lower symmetry was looked for, except any that an order of spins or orbitals brings, so the crystal may be unstable against one.", "The values with spin–orbit coupling rest on a further run, with no atom moved. All the others leave it out.", "The hull is built from a list of measured and predicted phases of these elements, in the same method. Most of those were relaxed by a learned potential and then loosely by DFT, which in a few left the potential's cell as it was.", "In our tests the cohesive energies of 22 transition metals missed by 0.4 eV per atom on average, and a compound carries its elements' errors in proportion.", "The states at the Fermi level are averaged over about 0.1 eV.", "The formation energy is relative to double hcp La, fcc Ir and diamond Si."], "values": {"formation_energy_eV_per_atom": -1.016, "energy_above_hull_meV_per_atom": 83, "cohesive_energy_eV_per_atom": 6.26, "band_gap_eV": 0.0, "states_at_fermi_level_per_eV_per_atom": 0.74, "unenhanced_sommerfeld_coefficient_mJ_per_K2_per_mol_of_atoms": 1.73, "density_g_per_cm3": 9.09, "volume_Å3_per_atom": 21.88, "magnetic_order": "none", "formation_energy_with_spin_orbit_eV_per_atom": -1.018, "band_gap_with_spin_orbit_eV": 0.0, "states_at_fermi_level_with_spin_orbit_per_eV_per_atom": 0.87, "dimensions_of_bonding": 3, "is_polar": false, "nearest_neighbours_Å": {"Ir–Si": 2.38, "La–Ir": 3.26}, "neighbours": {"La": "6 Ir at 3.26 Å and 6 Si at 3.26 Å", "Ir": "3 Si at 2.38 Å and 6 La at 3.26 Å", "Si": "3 Ir at 2.38 Å and 6 La at 3.26 Å"}, "lowest_mixture_of_other_formulas": [{"formula": "La3Ir4Si4", "space_group": "Immm", "share_of_atoms": 0.611, "formation_energy_eV_per_atom": -1.079, "structure_is_from": "OQMD"}, {"formula": "La3Ir2Si2", "space_group": "Cmcm", "share_of_atoms": 0.389, "formation_energy_eV_per_atom": -0.956, "structure_is_by_analogy": true}], "energy_above_that_mixture_meV_per_atom": 15}, "measured": ["Measured on LaSiIr (P213): Sommerfeld coefficient 0.933 mJ/(K² mol of atoms) (at a low temperature, from the heat capacity, on a polycrystal).", "Measured on LaIrSi (LaIrSi (ZrOS) type, P213): band gap 0 eV (a metal, no gap).", "Measured on LaSiIr (P213): band gap 0 eV (a metal, no gap).", "Measured on LaSiIr (P213): volume 21.47 Å³/atom (diffraction)."], "structure": {"cell": {"a": 4.129, "c": 8.893}, "sites": [["La", "2a", 0, 0, 0], ["Ir", "2c", "1/3", "2/3", 0.25], ["Si", "2d", "1/3", "2/3", 0.75]], "relaxed_in": "r²SCAN", "before_relaxation": {"source": "a calculated one from the Alexandria database", "space_group": "P6_3/mmc", "cell": {"a": 4.158, "c": 8.777}, "sites": [["La", "2a", 0, 0, 0], ["Ir", "2c", "1/3", "2/3", 0.25], ["Si", "2d", "1/3", "2/3", 0.75]]}}, "notes_on_the_results": {"notes": ["The crystal lies 83 meV per atom above another structure of this formula, a measured one (COD 2107015) in space group P2_13. That structure has a formation energy of −1.099 eV per atom and 22.0 Å³ per atom, and is listed with 12 atoms in its primitive cell. On its own mesh of k-points, that structure's gap is zero in r²SCAN.", "No lower state came from starting with parallel or opposed spins."]}, "run_times": {"relaxation_and_ground_state": ["The learned potential PET-MAD, first guess at the structure, which DFT may not use (6 atoms): 10 s on 4 vCPUs (AMD EPYC).", "r²SCAN single point, 12 runs: from 9 s (6 atoms, 400 k-points, light settings) to 34 s (6 atoms, 324 k-points, spin-polarised, light settings) on 4 vCPUs (Intel Xeon), summing to 3.4 min.", "r²SCAN single point, 4 runs (12 atoms, 200 k-points, spin-polarised, light settings): 6 to 15 s each on 16 vCPUs, summing to 39 s.", "r²SCAN relaxation (6 atoms, 405 k-points, 4 steps): 12 s on 4 vCPUs (Intel Xeon).", "r²SCAN single point with band energies (6 atoms, 500 k-points, bands at 158 k-points): 16 s on 4 vCPUs (Intel Xeon).", "r²SCAN single point with density of states (6 atoms, 196 k-points, 1,568-point k-mesh for the density of states): 26 s on 4 vCPUs (Intel Xeon).", "r²SCAN+SOC single point with density of states (6 atoms, 196 k-points, 1,568-point k-mesh for the density of states): 13 s on 16 vCPUs (AMD EPYC).", "Together these used 32 vCPU-minutes."]}}